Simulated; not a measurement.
{"formula": "MoFeP", "space_group": "P2_1/m", "property": "Bader charges", "method": {"name": "r²SCAN, with Bader's analysis of the density", "program": "our DFT code", "known_error": "In our tests on over 100 crystals, our DFT code's and VASP's mean charges of an element differed by 0.01 e in the median, and by about 0.3 e at most, in perchlorates, where our DFT code's match a calculation with all the electrons."}, "notes": ["Sites are numbered by element in the order of the structure's list, and are given only where an element's atoms differ by 0.05 e or more.", "A Bader charge is not an oxidation state: in a salt it's usually smaller, and in an alloy it also counts how the atoms share the space.", "Our own script averages the atoms' charges, and gives any maximum of the density on a bond between two like atoms of a non-metal or metalloid to those atoms.", "Electrons between the atoms, as in an electride, count as an atom's unless the density has a maximum there.", "The remaining notes are on the crystal's structure and ground state.", "r²SCAN puts the magnetic metals Cr, Fe and Co too low in energy beside many of their compounds, so one that has been made can seem unstable, most of all where that element is among its competing phases.", "r²SCAN can give a metal moments that are too large, or that the real one lacks, and can choose the wrong order."], "caution": "The crystal's structure or ground state is in some doubt; see the notes after the results.", "structure": {"cell": {"a": 5.846, "b": 3.675, "c": 10.113, "beta": 90.39}, "sites": [["Mo", "2e", 0.026, 0.25, 0.2107], ["Mo", "2e", 0.5283, 0.25, 0.1207], ["Mo", "2e", 0.6478, 0.25, 0.4164], ["Fe", "2e", 0.0144, 0.25, 0.5885], ["Fe", "2e", 0.139, 0.25, 0.9596], ["Fe", "2e", 0.6374, 0.25, 0.7076], ["P", "2e", 0.2324, 0.25, 0.4141], ["P", "2e", 0.2661, 0.25, 0.7518], ["P", "2e", 0.7667, 0.25, 0.9229]], "relaxed_in": "r²SCAN", "starting_structure": "a calculated one from the Alexandria database"}, "values": {"mean_charges_e": {"Mo": 0.82, "Fe": 0.14, "P": -0.96}, "charges_of_unlike_sites_e": {"Fe1": 0.14, "Fe2": 0.1, "Fe3": 0.2, "P1": -0.94, "P2": -1.01, "P3": -0.94}, "mean_basin_volumes_Å3": {"Mo": 13.0, "Fe": 9.8, "P": 13.4}}, "ground_state": {"method": "r²SCAN", "program": "our DFT code", "energy_above_hull_meV_per_atom": 41, "magnetic_order": "antiferromagnetic"}, "notes_on_the_results": {"notes": ["The remaining notes are on the crystal's structure and ground state.", "Another structure of this formula, one from the Materials Project in space group Pnma, lies 25 meV per atom below the crystal."]}, "run_times": {"this_property": ["Our DFT code, r²SCAN single point with Bader charges (36 atoms, 240 k-points, spin-polarised): 8.8 min on 16 vCPUs (Intel Xeon)."]}}